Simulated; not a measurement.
{"material": "anatase TiO₂ with 1 Ga for Ti and 1 Sb for Ti in 16 formula units, in the lowest arrangement found, stress-free", "wanted": "its permittivity, soft modes and gap, as a capacitor's dielectric", "series": ["anatase TiO₂ with 1 M for Ti and 1 Sb for Ti in 16 formula units, in the lowest arrangement found, stress-free: M changes", "anatase TiO₂ with 1 Ga for Ti in 16 formula units, made neutral, in the lowest arrangement found, stress-free: what makes it neutral changes", "anatase TiO₂ with 1 Ga for Ti and 1 M for Ti in 16 formula units, in the lowest arrangement found, stress-free: M changes", "anatase TiO₂ with n times 1 Ga for Ti and 1 Sb for Ti, in the lowest arrangement found, stress-free: the share changes"], "method": "Plane-wave PAW DFT in VASP 6.6.1 (a patched build, r10), at 0 K and without spin, in a neutral periodic cell, Ti₁₄GaSbO₃₂. It has a cutoff of 600 eV, mostly the GW potentials, a correction for Pulay stress, and 4 k-points, moved a quarter of a step off Γ. The learned potential PET-MAD relaxed all 5 distinct arrangements of the added and missing atoms. It then searched for distortions from 184 shaken starts, and PBEsol relaxed its lowest 4 minima and went on from the lowest. The arrangements had two searches, of which the second and longer favoured symmetric ones, and replaced the first only if PBEsol put it 3 meV per formula unit lower. Each functional relaxed the atoms and the lattice itself, and went on downhill wherever a vibration at Γ was unstable, alone or with a strain, whose stiffness was taken from the learned potential. So only distortions with this cell's period were tried. Force constants are by central differences: along all 141 directions in PBEsol, and along the soft and polar ones (21 in r²SCAN+rVV10 and 25 in the LDA) in the others, with PBEsol's between the rest. Optical permittivities and Born charges are by perturbation theory, which VASP doesn't have for meta-GGAs. So each permittivity that is labelled r²SCAN+rVV10 has that functional's structure and forces, but PBEsol's optical part and Born charges on that structure. For fields of 1 MV/cm, the atoms are relaxed at fixed strain under the field's forces on their zero-field Born charges, with the symmetry that the field leaves. Gaps are on a finer mesh through Γ. A hybrid's is for the r²SCAN+rVV10 structure, as PBEsol's gap there plus the hybrid's change from it on a coarse mesh. The dielectric-dependent hybrid is PBE0 with its share of exact exchange set to 1 over PBEsol's mean optical permittivity there. In r²SCAN+rVV10 the force on an atom of Ga has a numerical ripple as it crosses the real-space grid. That was measured by sliding the whole crystal rigidly, at one k-point, and taken off the force constants, though some of it remains in the structure and in the values in a field. ", "definitions": "Permittivities are relative and at fixed strain, for one domain with classical ions at 0 K, and have no part from moving walls, hopping defects or carriers. a, b and c are the conventional axes of the ideal anatase structure, as this cell deforms them. Where it shears them, values along a, b and c are along the three perpendicular directions that lie nearest to them. A mean is a third of the trace. A numerical range is for every force constant being 0.1 eV/Å² stiffer or softer, and a permittivity is given as over a value where a direction that carries a dipole is too flat to resolve. The permittivity between two fields is the change in electric displacement over the change in field, each applied to the relaxed cell. An axis's soft mode is the lowest transverse vibration that gives at least a tenth of the ions' permittivity along it, or else the one that gives most. Where several give about a tenth, a slight change in the forces can change which that is. A negative frequency is an imaginary one. A polar distortion is one that allows a polarisation which the ions on their ideal sites wouldn't, and may be only a dopant's off-centring. Shifts are from the nearest ideal sites, less the anions' mean shift. Their polarisation has no part from the electrons, and includes that of the atoms that move around a dopant or vacancy, which isn't ferroelectricity. Space groups hold within 0.012 Å, and coordinations are Hoppe's effective ones. A cell's framework is the bonds of the cations on Ti's sites, up to 1.3 times each one's mean length. The cell counts as its phase while it keeps most of the ideal framework's bonds, gains few others, and keeps roughly its shape, so it may be tilted, distorted, or rebuilt around a dopant.", "known_errors": ["Against measurements, where the first method is judged by marks that were set beforehand. In these checks alone, a cell with any polar distortion counts as having a 1/ε of 0, since none of the measured crystals is ferroelectric.", "1/ε of rutile, anatase, SnO₂ and GeO₂ at room temperature, in r²SCAN+rVV10, PBEsol and the LDA: 7 values are off by a mean 27%, 31% and 21%, or with signs −23%, −31% and −19% (mark 20%). That misses.", "1/ε of rutile, titanates and BaZrO₃ under 50 K, in r²SCAN+rVV10, PBEsol and the LDA: 6 values are off by a mean 32%, 49% and 31%, or with signs −27%, −49% and −2.7% (mark 20%). That misses.", "1/ε between undoped oxides or their axes, in r²SCAN+rVV10, PBEsol and the LDA: 20 changes are off by 23%, 24% and 26% of their mean size (mark 50%); the sign is right in 20, 20 and 20 of 20 (mark 80%). That passes. Scored again afterwards, with each polar cell's own permittivity: 20 changes are off by 24%, 26% and 26% of their mean size; the sign is right in 20, 19 and 20 of 20.", "1/ε with doping or alloying, in rutile, perovskites and MgO, where Al in rutile has only a sign, in r²SCAN+rVV10, PBEsol and the LDA: 7 changes are off by 132%, 122% and 136% of their mean size (mark 50%); the sign is right in 8, 5 and 7 of 10 (mark 80%). That misses. Scored again afterwards, with each polar cell's own permittivity: 7 changes are off by 62%, 72% and 63% of their mean size; the sign is right in 8, 6 and 7 of 10.", "SrTiO₃'s permittivity between ±1 MV/cm at room temperature, from a fit that is probably extrapolated, and which of two directions in rutile a field lowers more, in r²SCAN+rVV10, PBEsol and the LDA: 1 value is off by 39%, 54% and 17%, or with signs 39%, 54% and 17% (mark 30%); the sign is right in 1, 1 and 1 of 1 (mark 100%). That misses.", "Undoped oxides' soft modes at room temperature, in r²SCAN+rVV10, PBEsol and the LDA: 11 values are off by a mean 17%, 27% and 15%, or with signs −14%, −27% and −9% (mark 15%). That misses.", "Undoped oxides' lattice constants at room temperature, in r²SCAN+rVV10, PBEsol and the LDA: 12 values are off by a mean 0.2%, 0.3% and 1.2%, or with signs −0.2%, −0.3% and −1.2% (mark 0.5%). That passes.", "Undoped oxides' optical permittivity, which for the first method is PBEsol's on its structure, in r²SCAN+rVV10, PBEsol and the LDA: 7 values are off by a mean 15%, 16% and 15%, or with signs 15%, 16% and 15% (mark 10%). That misses.", "Undoped oxides' gaps, mostly optical ones, in HSE06, the dielectric-dependent hybrid, r²SCAN+rVV10, PBEsol and the LDA: 18 values are off by a mean 8%, 6%, 29%, 42% and 40%, or with signs −2.6%, 3.0%, −29%, −42% and −40% (mark 10%); 11 changes are off by 38%, 20%, 38%, 48% and 43% of their mean size (mark 50%); the sign is right in 10, 11, 10, 9 and 10 of 11 (mark 80%). That passes.", "A ferroelectric cell's permittivity is that of one frozen domain. So a dopant or strain that makes it more polar can lower it here, and yet raise it at room temperature, by bringing the Curie point nearer. No such permittivity has a check against measurements.", "A finer k-mesh moved a soft mode's force constant by up to 0.1 eV/Å² in rutile, anatase and SrTiO₃, which is about 3% of a permittivity of 100, and 30% of one of 1,000. Equivalent axes can differ by as much. Four cases were repeated whole on finer meshes, which moved their gaps by under 1%.", "In the first 63 repeats in Quantum ESPRESSO, with other potentials, PBEsol's 1/ε differed by a median 3%. Soft crystals differed more: KTaO₃'s permittivity was about 330 here and 2,500 there, and BaO's 109 and 75.", "A doped cell is one arrangement, and not an average over them. So the arrangement, and the cell's shape, can decide the sign of a change, and of a trend with the share.", "The learned potential slightly favours polar forms. Of the first 135 cells that were searched again from another seed, two ended lower, by 1 and 4 meV per formula unit. "], "static_permittivity_along_a_b_c": {"r²SCAN+rVV10": [50.1, 50.4, 24.2], "PBEsol": [55.7, 55.7, 25.5], "LDA": [45.8, 45.5, 23.8]}, "mean_static_permittivity": {"r²SCAN+rVV10": 41.6, "PBEsol": 45.6, "LDA": 38.4}, "optical_permittivity_along_a_b_c": {"PBEsol on the r²SCAN+rVV10 structure": [6.41, 6.36, 5.96], "PBEsol": [6.4, 6.34, 5.95], "LDA": [6.42, 6.36, 5.95]}, "along b (the most polarisable axis in PBEsol)": {"static_permittivity's_numerical_range": {"r²SCAN+rVV10": [49.6, 51.3], "PBEsol": [54.6, 56.8], "LDA": [44.9, 46.2]}, "permittivity_between_fields_of_±1_MV_per_cm": {"r²SCAN+rVV10": 50.1, "PBEsol": 55.0, "LDA": 45.4}, "polarisation_gained_in_each_field_uC_per_cm2": {"r²SCAN+rVV10": [4.34, 4.36], "PBEsol": [4.76, 4.81], "LDA": [3.92, 3.94]}, "energy_stored_in_each_field_J_per_cm3": {"r²SCAN+rVV10": [2.16, 2.18], "PBEsol": [2.37, 2.4], "LDA": [1.96, 1.97]}}, "soft_mode_along_a_b_c_per_cm": {"r²SCAN+rVV10": [253, 252, 334], "PBEsol": [241, 237, 304], "LDA": [251, 251, 338]}, "its_share_of_the_ions'_permittivity": {"r²SCAN+rVV10": [0.56, 0.57, 0.4], "PBEsol": [0.52, 0.15, 0.11], "LDA": [0.48, 0.55, 0.18]}, "the_cell's_lowest_and_highest_optical_vibration_per_cm": {"PBEsol": [65, 822]}, "gap_eV": {"r²SCAN+rVV10": 2.65, "PBEsol": 2.27, "LDA": 2.23, "HSE06": 3.82, "dielectric-dependent hybrid": 3.72}, "dielectric-dependent_hybrid's_share_of_exact_exchange": 0.16, "space_group": {"r²SCAN+rVV10": "Pm, barely polar", "PBEsol": "Pm, barely polar", "LDA": "Pm, barely polar"}, "a_b_c_A": {"r²SCAN+rVV10": [3.779, 3.789, 9.574], "PBEsol": [3.775, 3.787, 9.615], "LDA": [3.746, 3.757, 9.527]}, "angles_deg": {"r²SCAN+rVV10": [90.0, 90.0, 90.0], "PBEsol": [90.0, 90.0, 90.0], "LDA": [90.1, 90.0, 90.0]}, "volume_per_formula_unit_A3": {"r²SCAN+rVV10": 34.27, "PBEsol": 34.36, "LDA": 33.52}, "mean_polar_shift_of_Ti_along_a_b_c_A": {"r²SCAN+rVV10": [0.0, -0.005, 0.008], "PBEsol": [0.0, -0.005, 0.008], "LDA": [0.0, -0.005, 0.008]}, "polarisation_of_the_ions'_shifts_by_formal_charges_uC_per_cm2": {"r²SCAN+rVV10": 0.9, "PBEsol": 0.9, "LDA": 0.9}, "what_explains_them_in_r²SCAN+rVV10": {"by_element": {"Ti": {"mean_bond_A": 1.946, "shortest_bond_A": 1.858, "coordination": 5.9, "largest_shift_A": 0.1, "mean_PBEsol_born_charge_along_a_b_c_e": [6.32, 6.28, 5.57]}, "Sb": {"mean_bond_A": 1.966, "shortest_bond_A": 1.947, "coordination": 6.0, "largest_shift_A": 0.03, "mean_PBEsol_born_charge_along_a_b_c_e": [5.75, 5.87, 5.09]}, "Ga": {"mean_bond_A": 1.974, "shortest_bond_A": 1.947, "coordination": 6.0, "largest_shift_A": 0.03, "mean_PBEsol_born_charge_along_a_b_c_e": [4.0, 3.93, 3.72]}, "O": {"largest_shift_A": 0.04, "mean_PBEsol_born_charge_along_a_b_c_e": [-3.07, -3.05, -2.71]}}, "framework's_bonds": {"ideal": 96, "lost": 0, "new": 0}, "valence_edge": {"over_the_mean_potential_at_the_oxygen_cores_eV": 122.3, "elements'_shares": {"O": 0.96}}, "conduction_edge": {"over_the_mean_potential_at_the_oxygen_cores_eV": 124.96, "elements'_shares": {"Ti": 0.97}}}, "changes": {"from": "anatase TiO₂, stress-free", "1000 over the mean static permittivity": {"r²SCAN+rVV10": 3.1, "PBEsol": 2.6, "LDA": 3.7, "methods_agree_on_the_sign": "yes"}, "the permittivity between fields of ±1 MV/cm along the most polarisable axis": {"r²SCAN+rVV10": -7.2, "PBEsol": -7.6, "LDA": -7.7, "methods_agree_on_the_sign": "yes"}, "the gap, in eV": {"r²SCAN+rVV10": 0.1, "PBEsol": 0.13, "LDA": 0.12, "HSE06": 0.13, "dielectric-dependent hybrid": 0.22, "methods_agree_on_the_sign": "yes"}}, "r²SCAN+rVV10_structure": {"cell_A": [[7.558, 0.0, 0.0], [0.0, 7.577, -0.003], [0.0, -0.003, 9.574]], "fractional_positions": {"Ti": "0.0000 0.9976 0.0000; 0.2438 0.2515 0.5074; 0.0000 0.2510 0.2439; 0.2481 0.9977 0.7492; 0.0000 0.5018 0.9984; 0.2489 0.7489 0.5004; 0.0000 0.7500 0.2499; 0.2517 0.5022 0.7537; 0.5000 0.9904 0.9935; 0.7562 0.2515 0.5074; 0.7519 0.9977 0.7492; 0.7511 0.7489 0.5004; 0.5000 0.7509 0.2525; 0.7483 0.5022 0.7537", "Sb": "0.5000 0.2518 0.2476", "Ga": "0.5000 0.5020 0.9973", "O": "0.0000 0.9996 0.2067; 0.2500 0.2498 0.7077; 0.0000 0.2502 0.4575; 0.2484 0.9983 0.9555; 0.2494 0.9998 0.5426; 0.0000 0.2492 0.0430; 0.2465 0.2497 0.2928; 0.0000 0.0017 0.7905; 0.0000 0.5009 0.2074; 0.2478 0.7505 0.7078; 0.0000 0.7497 0.4584; 0.2476 0.5013 0.9567; 0.2497 0.5003 0.5422; 0.0000 0.7510 0.0428; 0.2491 0.7513 0.2939; 0.0000 0.4990 0.7917; 0.5000 0.9975 0.2089; 0.7500 0.2498 0.7077; 0.5000 0.2502 0.4558; 0.7516 0.9983 0.9555; 0.7506 0.9998 0.5426; 0.5000 0.2458 0.0423; 0.7535 0.2497 0.2928; 0.5000 0.9984 0.7908; 0.5000 0.5039 0.2081; 0.7522 0.7505 0.7078; 0.5000 0.7495 0.4585; 0.7524 0.5013 0.9567; 0.7503 0.5003 0.5422; 0.5000 0.7540 0.0450; 0.7509 0.7513 0.2939; 0.5000 0.5013 0.7894"}}, "run_times": ["a search with the learned potential PET-MAD (48 atoms): 160 s on 16 vCPUs (AMD EPYC).", "a search with the learned potential PET-MAD (48 atoms): 209 s on 32 vCPUs (AMD EPYC).", "PBEsol relaxation in VASP, 5 runs (48 atoms): 208 to 398 s each on 32 vCPUs (AMD EPYC, Intel Xeon).", "PBEsol forces on displaced atoms in VASP, 7 runs (48 atoms): 1,910 to 3,297 s each on 32 vCPUs (AMD EPYC, Intel Xeon).", "r²SCAN+rVV10 relaxation in VASP (48 atoms): 1,663 s on 32 vCPUs (AMD EPYC).", "PBEsol permittivity and Born charges by perturbation theory in VASP, 2 runs (48 atoms): 2,632 to 2,725 s each on 32 vCPUs (Intel Xeon).", "r²SCAN+rVV10 forces on displaced atoms in VASP, 5 runs (48 atoms): 1,087 to 2,374 s each on 32 vCPUs (AMD EPYC, Intel Xeon).", "r²SCAN+rVV10 forces on a crystal that slides across the grid in VASP (48 atoms): 2,281 s on 16 vCPUs (Intel Xeon).", "r²SCAN+rVV10 relaxation under constant forces in VASP, 2 runs (48 atoms): 1,043 to 1,158 s each on 32 vCPUs (AMD EPYC).", "r²SCAN+rVV10 levels on a fine mesh in VASP (48 atoms): 1,946 s on 32 vCPUs (AMD EPYC).", "PBEsol relaxation under constant forces in VASP, 2 runs (48 atoms): 319 to 400 s each on 32 vCPUs (AMD EPYC, Intel Xeon).", "PBEsol levels on a fine mesh in VASP, 2 runs (48 atoms): 877 to 1,139 s each on 32 vCPUs (AMD EPYC).", "LDA relaxation in VASP (48 atoms): 365 s on 32 vCPUs (AMD EPYC).", "LDA forces on displaced atoms in VASP, 6 runs (48 atoms): 218 to 2,083 s each on 32 vCPUs (AMD EPYC).", "LDA permittivity and Born charges by perturbation theory in VASP (48 atoms): 2,980 s on 32 vCPUs (AMD EPYC).", "LDA relaxation under constant forces in VASP, 2 runs (48 atoms): 328 to 381 s each on 32 vCPUs (AMD EPYC).", "LDA levels on a fine mesh in VASP (48 atoms): 926 s on 32 vCPUs (AMD EPYC).", "HSE06 single point in VASP (48 atoms): 1,991 s on 32 vCPUs (AMD EPYC).", "dielectric-dependent hybrid single point in VASP (48 atoms): 1,686 s on 32 vCPUs (AMD EPYC)."]}